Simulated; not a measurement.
{"formula": "K2UWO6", "space_group": "I4/mmm", "property": "altermagnetism and spin splitting", "method": {"name": "r²SCAN+U (U = 1 eV on uranium and 3 eV on W)", "program": "dft", "known_error": "Its classing of a given order agreed with a second analysis for all 137 antiferromagnets in our tests, so it is as sure as the calculated order and structure."}, "notes": ["These values belong to the calculated collinear order, which may well not be the real one, and another order would have others.", "In the calculated order, spins are opposed in half of the U–W pairs at 4.14 Å and in all at 4.15 Å. The real crystal's pattern can be another.", "The values leave out spin–orbit coupling.", "The remaining notes are on the crystal's structure and ground state.", "The moments on uranium are the spins alone, without the orbital moment, which opposes the spin and is usually as large or larger. The real moments on uranium, and their order, may be quite different, or they may vanish.", "An order of f orbitals can distort a crystal far more here than it really does.", "The gap in r²SCAN+U may be too narrow, but a U on Mo or W can also open a gap in a crystal that is really a metal.", "The magnetic orders were compared without spin–orbit coupling, which is strong on W, and can change which is lowest.", "r²SCAN+U can choose the wrong magnetic order, or give one to a crystal that really has none."], "structure": {"cell": {"a": 5.852, "c": 8.306}, "sites": [["K", "4d", 0, 0.5, 0.25], ["U", "2a", 0, 0, 0], ["W", "2b", 0, 0, 0.5], ["O", "4e", 0, 0, 0.2717], ["O", "8h", 0.2554, 0.2554, 0]], "relaxed_in": "r²SCAN+U (U = 1 eV on uranium and 3 eV on W)", "starting_structure": "a calculated one from the Alexandria database"}, "values": {"is_altermagnet": false, "largest_spin_moment_within_a_sphere_μB": 0.88}, "ground_state": {"method": "r²SCAN+U", "program": "dft", "energy_above_hull_meV_per_atom": 42, "magnetic_order": "antiferromagnetic"}, "notes_on_the_results": {"notes": ["It isn't an altermagnet, since a translation takes one spin's atoms to the other's, which makes the two spins' bands the same at every k-point. None of the orders that were searched is one."]}}